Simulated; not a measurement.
{"formula": "SrPt2Au10", "space_group": "Fmmm", "property": "relaxed structure and formation energy", "method": {"name": "r²SCAN", "program": "dft", "known_error": "On alloys and other crystals with few anions or none in our tests, it missed measured formation enthalpies by 0.05 eV per atom and volumes by 1.5% on average. Its competing phases and elements may have used any of our builds. Put on one zero, their energies agreed within 0.13 meV per atom in nine of ten, but about one magnetic run in fifty ended in another state."}, "notes": ["A learned potential took the relaxation's first steps, and DFT finished it. No distortion of lower symmetry was looked for, except any that an order of spins or orbitals brings, so the crystal may be unstable against one.", "The values with spin–orbit coupling rest on a further run, with no atom moved. All the others leave it out.", "The hull is built from a list of measured and predicted phases of these elements, in the same method. Most of those were relaxed by a learned potential and then loosely by DFT, which in a few left the potential's cell as it was.", "In our tests the cohesive energies of 22 transition metals missed by 0.4 eV per atom on average, and a compound carries its elements' errors in proportion.", "The states at the Fermi level are averaged over about 0.1 eV.", "A label such as Au1 counts that element's sites, in the structure's order.", "The formation energy is relative to fcc Sr (ferromagnetic in r²SCAN, unlike the real metal; the moments lower that metal by about 8 meV per Sr atom), fcc Pt and fcc Au.", "Our list of phases has no other structure of this formula, so none was compared."], "values": {"formation_energy_eV_per_atom": -0.23, "energy_above_hull_meV_per_atom": 22, "cohesive_energy_eV_per_atom": 3.87, "band_gap_eV": 0.0, "states_at_fermi_level_per_eV_per_atom": 0.27, "unenhanced_sommerfeld_coefficient_mJ_per_K2_per_mol_of_atoms": 0.64, "density_g_per_cm3": 16.47, "volume_Å3_per_atom": 18.98, "magnetic_order": "none", "formation_energy_with_spin_orbit_eV_per_atom": -0.226, "band_gap_with_spin_orbit_eV": 0.0, "states_at_fermi_level_with_spin_orbit_per_eV_per_atom": 0.26, "dimensions_of_bonding": 3, "is_polar": false, "nearest_neighbours_Å": {"Pt–Au": 2.73, "Au–Au": 2.75, "Sr–Au": 3.2}, "neighbours": {"Sr": "16 Au (4 at 3.20, 8 at 3.51 and 4 at 3.56 Å) and 4 Pt at 3.61 Å", "Pt": "8 Au (4 at 2.73 and 4 at 2.82 Å), 2 Pt at 2.85 Å and 2 Sr at 3.61 Å [icosahedron]", "Au1": "10 Au (4 at 2.75, 2 at 2.85 and 4 at 2.91 Å) and 2 Sr at 3.56 Å [icosahedron]", "Au2": "2 Pt at 2.73 Å, 8 Au at 2.75 to 3.08 Å and 2 Sr at 3.51 Å [distorted icosahedron]", "Au3": "2 Pt at 2.82 Å, 11 Au (7 at 2.91 to 3.08 and 4 at 3.49 to 3.54 Å) and 1 Sr at 3.20 Å"}, "lowest_mixture_of_other_formulas": [{"formula": "Au", "share_of_atoms": 0.485}, {"formula": "Sr2Pt5Au5", "space_group": "Pmmm", "share_of_atoms": 0.369, "formation_energy_eV_per_atom": -0.56, "structure_is_from": "Alexandria"}, {"formula": "Sr2Au17", "space_group": "R-3m", "share_of_atoms": 0.146, "formation_energy_eV_per_atom": -0.305, "structure_is_from": "Alexandria"}], "energy_above_that_mixture_meV_per_atom": 22}, "structure": {"cell": {"a": 5.704, "b": 13.058, "c": 13.253}, "sites": [["Sr", "4a", 0, 0, 0], ["Pt", "8d", 0.25, 0, 0.25], ["Au", "8e", 0.25, 0.25, 0], ["Au", "16m", 0, 0.1089, 0.3896], ["Au", "16m", 0, 0.1697, 0.174]], "relaxed_in": "r²SCAN", "before_relaxation": {"source": "a calculated one from the Alexandria database", "space_group": "Fmmm", "cell": {"a": 5.714, "b": 13.232, "c": 13.453}, "sites": [["Sr", "4a", 0, 0, 0], ["Pt", "8d", 0.25, 0, 0.25], ["Au", "8e", 0.25, 0.25, 0], ["Au", "16m", 0, 0.1085, 0.3898], ["Au", "16m", 0, 0.1698, 0.1745]]}}, "notes_on_the_results": {"notes": ["The relaxed crystal is itself among the listed phases, one from Alexandria.", "No lower state came from starting with parallel or opposed spins."]}, "run_times": {"relaxation_and_ground_state": ["The learned potential PET-MAD, first guess at the structure, which DFT may not use (13 atoms): 12 s on 4 vCPUs (AMD EPYC).", "r²SCAN single point, 3 runs (13 atoms): from 22 s (160 k-points, light settings) to 29 s (192 k-points, light settings) on 4 vCPUs (Intel Xeon), summing to 78 s.", "r²SCAN single point, 9 runs: from 8 s (13 atoms, 160 k-points, spin-polarised, light settings) to 79 s (26 atoms, 96 k-points, spin-polarised, light settings) on 16 vCPUs (AMD EPYC), summing to 3.6 min.", "r²SCAN relaxation, 2 runs (13 atoms): 16 s (160 k-points, 7 steps) and 21 s (360 k-points, 5 steps) on 16 vCPUs (AMD EPYC).", "r²SCAN single point with band energies (13 atoms, 180 k-points, bands at 160 k-points): 24 s on 16 vCPUs (AMD EPYC).", "r²SCAN single point with density of states (13 atoms, 5×5×5 k-mesh, 10×10×10 k-mesh for the density of states): 16 s on 16 vCPUs (AMD EPYC).", "r²SCAN+SOC single point with density of states (13 atoms, 5×5×5 k-mesh, 10×10×10 k-mesh for the density of states): 56 s on 16 vCPUs (AMD EPYC).", "Together these used 99 vCPU-minutes."]}}